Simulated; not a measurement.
{"formula": "(HBr)(Br2)", "space_group": "P-1", "property": "band gap", "method": {"name": "HSE06, without phonons or spin–orbit coupling, but for the values that name the coupling", "program": "dft", "known_error": ""}, "notes": ["Coordinates of k are in the reciprocal axes of the conventional cell."], "caution": "The crystal's structure or ground state is in some doubt; see the notes after the results.", "structure": {"cell": {"a": 4.909, "b": 6.574, "c": 7.116, "alpha": 70.95, "beta": 104.15, "gamma": 95.32}, "sites": [["H", "2i", 0.2551, 0.3882, 0.2497], ["Br", "2i", -0.0084, 0.7551, 0.7505], ["Br", "2i", 0.3643, 0.8908, 0.2516], ["Br", "2i", 0.3689, 0.3865, 0.7522]], "relaxed_in": "r²SCAN+rVV10", "starting_structure": "a guess, made by putting other elements into another crystal's structure, and relaxing or resizing it with learned potentials"}, "values": {"band_gap_eV": 2.68, "gap_type": "indirect", "valence_top_at": "zone-boundary point k = (0.5, 0, 0)", "conduction_bottom_at": "zone-boundary point k = (0, 0.5, 0.5)", "least_direct_gap_eV": 2.8, "least_direct_gap_at": "zone-boundary point k = (0, 0.5, 0.5)", "band_gap_with_spin_orbit_eV": 2.6}, "ground_state": {"method": "r²SCAN+rVV10", "program": "dft", "energy_above_hull_meV_per_atom": 7, "band_gap_eV": 1.78, "magnetic_order": "none"}, "notes_on_the_results": {"notes": ["The gap with spin–orbit coupling is HSE06's, less the 0.08 eV that the coupling takes from the gap in r²SCAN on this structure.", "The remaining notes are on the crystal's structure and ground state.", "The crystal's relaxation moved far from the starting structure."]}, "run_times": {"this_property": ["HSE06 single point with band energies (8 atoms, 45 k-points, bands at 10 k-points): 10 s on 16 vCPUs (Intel Xeon).", "r²SCAN single point (8 atoms, 45 k-points): 7 s on 4 vCPUs (Intel Xeon).", "r²SCAN single point (8 atoms, 200 k-points): 5 s on 16 vCPUs (Intel Xeon).", "r²SCAN single point with band energies (8 atoms, 45 k-points, bands at 185 k-points): 5 s on 16 vCPUs (Intel Xeon).", "r²SCAN single point with band energies, 2 runs (8 atoms, 45 k-points): 10 s (bands at 30 k-points) and 11 s (bands at 44 k-points) on 4 vCPUs (Intel Xeon).", "r²SCAN+SOC single point with band energies (8 atoms, 45 k-points, with a search for the band edges over many further k-points): 17 s on 16 vCPUs (Intel Xeon).", "Together these used 12 vCPU-minutes.", "Of these, the runs added for a study of the band edges with spin–orbit coupling (methods run: r²SCAN, r²SCAN+SOC) used 9.1 vCPU-minutes.", "A calculation may also rest on runs that weren't added for it."]}}